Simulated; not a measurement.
{"formula": "V3Cr2Al", "space_group": "P4/mmm", "property": "magnetocrystalline anisotropy and orbital moments", "method": {"name": "r²SCAN with spin–orbit coupling, in the projected form, by second variation, summed by tetrahedra", "program": "dft", "known_error": "On 20 ferromagnetic metals in our tests, given their measured structures and orders, it had the measured easy direction for 16 and the anisotropy constant within a factor of two for 10, but another order can reverse its sign. r²SCAN has no unique form for spins that can tilt. On 60 random magnets with small cells, in the DFT code but with smearing, older PAW data and coarser k-meshes, the spin–orbit part in its multicollinear form, which we trust less, differed from the projected form's by a median of 21%, and had the other sign for 6. In the projected form, second variation came within 10% of self-consistent runs for 56 of the 58 of those that had both."}, "notes": ["In the calculated order, spins are opposed in all of the Cr–V2 pairs at 2.51 Å and in all of the Cr–V1 pairs at 2.60 Å. An element's sites are numbered as they come in the structure. The real crystal's pattern can be another.", "The anisotropy is for 0 K, and includes the dipolar energy. We haven't tested the orbital moments against measurements.", "The remaining notes are on the crystal's structure and ground state.", "r²SCAN puts the magnetic metals Cr, Fe and Co too low in energy beside many of their compounds, so one that has been made can seem unstable, most of all where that element is among its competing phases.", "r²SCAN can give a metal moments that are too large, or that the real one lacks, and can choose the wrong order."], "values": {"anisotropy_constant_MJ_per_m3": -0.62, "anisotropy_energy_meV_per_magnetic_atom": -0.063, "easy_plane_at_right_angles_to": "c", "direction_is_clear_of_the_k_point_error": true, "orbital_moments_μB": {"spins along c": {"V1": -0.018, "V2": -0.018, "Cr": -0.006}, "spins along a": {"V1": -0.021, "V2": -0.027, "Cr": -0.005}}}, "structure": {"cell": {"a": 3.033, "c": 8.77}, "sites": [["V", "1a", 0, 0, 0], ["V", "2g", 0, 0, 0.3162], ["Cr", "2h", 0.5, 0.5, 0.1678], ["Al", "1d", 0.5, 0.5, 0.5]], "relaxed_in": "r²SCAN", "starting_structure": "a calculated one from the Alexandria database"}, "ground_state": {"method": "r²SCAN", "program": "dft", "energy_above_hull_meV_per_atom": 103, "magnetic_order": "antiferromagnetic"}, "notes_on_the_results": {"notes": ["Spin–orbit coupling is added to the collinear state by second variation. In r²SCAN the spin moments within atomic spheres are V1 ±1.16, V2 ±1.42, Cr ±1.56 μB. The magnetic atoms are taken to be those of V1, V2 and Cr.", "The spins lie in the plane at right angles to c. Along c they cost 0.063 meV per magnetic atom more, so K = −0.62 MJ/m³, to within about 0.06 from the k-points and how they are summed.", "In meV per magnetic atom, the energy along a less that along c is made of −0.050 from spin–orbit coupling in second variation with smearing, −0.011 from removing the smearing and −0.002 from the dipolar fields between the atoms (without a sample's shape). Half the change in each element's spin–orbit energy is V −0.044, Cr −0.006, Al +0.001. That splits what two elements cause together equally between them, and would add up to the first part if second order were exact.", "Orbital moments are means over a site's atoms, projected on orthogonalised (Löwdin) atomic orbitals, in second variation, and positive where parallel to the atom's spin.", "The dipolar part is summed over the spin density of the run without spin–orbit coupling. It leaves out each atom's field on itself, taking an atom to be all the points that lie nearest to it. With touching spheres as the atoms, it would be −0.001 meV per magnetic atom, in place of −0.002.", "In its projected form, r²SCAN sees the spin density only along the direction that is being tested, so a tilt of the spins away from that direction has no exchange field.", "The finest k-mesh has 2,304 points. The directions' energies are summed on it by tetrahedra, which have no smearing but converge more slowly with the k-mesh. The density, the spin and orbital moments and the elements' shares have a Gaussian smearing of 0.1 eV. The PAW data and the cutoff, of 528 eV, are the defaults of the DFT code."]}, "run_times": {"this_property": ["r²SCAN single point (12 atoms, 288 k-points, spin-polarised): 17 s on 4 vCPUs (Intel Xeon).", "NumPy and SciPy, dipolar sum over the spin density: 4 s on 4 vCPUs (Intel Xeon).", "r²SCAN single point with force-theorem magnetic anisotropy, continued from the converged state (12 atoms, 288 k-points, 2,304-point k-mesh for the non-self-consistent bands, spin-polarised): 3.7 min on 4 vCPUs (Intel Xeon).", "Together these used 16 vCPU-minutes."]}}